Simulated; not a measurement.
{"formula": "V2GeC", "space_group": "P6_3/mmc", "property": "a calculation that gave no result", "of": "relaxed structure and ground state", "method": {"name": "r²SCANh", "program": "dft", "in_general": "The crystal is relaxed with density functional theory in a plane-wave PAW code, using r²SCANh, a hybrid of r²SCAN with a tenth of exact exchange, with spin. DFT starts from a learned potential's guess (PET-MAD or PET-OMat) where that lies near the starting structure, and from the starting structure too where the guess goes far. A few collinear magnetic orders are tried wherever a moment survives, and the relaxation keeps the starting symmetry unless such an order lowers it. All this is at 0 K, for perfectly ordered crystals, without zero-point energy, spin–orbit coupling, a Hubbard U or long-range dispersion forces. Here r²SCAN relaxes each crystal first and searches its magnetic orders. r²SCANh then relaxes it again on a coarser k-mesh, and its energy is corrected to the usual mesh by the change that r²SCAN shows between the two. That leaves an error of about 2 meV per atom in an insulator, and up to 20 in a metal. Where both functionals give a crystal no moments and a gap of over 0.15 eV, and r²SCAN shows that the coarser mesh displaces its structure, that is corrected in the same way."}, "notes": ["Its times may leave out other runs that it had begun."], "structure": {"relaxed_in": null, "starting_structure": "a calculated one from the Materials Project", "before_relaxation": {"space_group": "P6_3/mmc", "cell": {"a": 3.005, "c": 12.024}, "sites": [["V", "4f", "1/3", "2/3", 0.5892], ["Ge", "2c", "1/3", "2/3", 0.25], ["C", "2a", 0, 0, 0]]}}, "notes_on_the_results": {"notes": ["The electrons did not reach self-consistency."]}, "run_times": {"this_calculation": ["r²SCAN single point, 9 runs (8 atoms): from 6 s (432 k-points, light settings) to 15 s (432 k-points, spin-polarised, light settings) on 4 vCPUs, summing to 79 s.", "r²SCAN single point, 2 runs (16 atoms, 216 k-points, spin-polarised, light settings): 4 to 5 s each on 16 vCPUs (AMD EPYC).", "r²SCAN relaxation (8 atoms, 441 k-points, 5 steps): 8 s on 4 vCPUs (Intel Xeon 6975P-C).", "r²SCANh single point, 3 runs (8 atoms, 128 k-points): from 20 s to 90 s (spin-polarised) on 16 vCPUs, summing to 2.9 min.", "r²SCANh relaxation, with its SCF unconverged, 2 runs (8 atoms, 128 k-points, spin-polarised): 29 to 88 s each on 16 vCPUs.", "Together these used 86 vCPU-minutes."]}}